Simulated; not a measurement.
{"formula": "Zn2WO4", "space_group": "C2/c", "property": "point defect", "of": {"defect": "interstitial Zn"}, "method": {"name": "r²SCAN supercell at one k-point, searched from several starting structures in PBEsol, relaxed in VASP, given its energies by single points in our DFT code, corrected for its size, and set against HSE06's band edges", "program": "VASP 6.6.1 for the supercells' structures, with our DFT code for their energies, our DFT code for the band edges and the permittivity, and pydefect 0.10.1 for the correction", "known_error": "This sort of defect wasn't checked systematically, but donors' levels deeper than 0.1 eV were 0.4 eV from measured ones on average, and anion vacancies' 0.6 eV; formation energies were 0.5 eV off for Schottky and Frenkel pairs, nearly all in halides, and a like calculation of neutral oxygen vacancies was 0.8 eV off. All those tests but the oxygen vacancies' had VASP's energies for the supercells, and not our DFT code's. The cells weren't relaxed again in our DFT code, which would usually change the energies only slightly."}, "notes": ["Charges from +2 to 0 were calculated, in a supercell of 70 atoms whose images lie 10.2 Å apart. There, at one mean-value k-point, away from Γ, VASP relaxed eight defect structures with PBEsol, and then, with r²SCAN, the best at each charge that the defect held. A relaxation stops, often at its first step in the second functional, once it is predicted to gain under 4 meV more in the first or 8 meV in the second, and that gain is counted. One that runs out of steps may have up to 50 meV left. The size correction (after Kumagai and Oba) uses a static permittivity of 13 to 31 by axis.", "Only its likeliest places were calculated, so a lower one may have been missed. Only the nearest neighbours are listed, so longer bonds may be left out.", "The remaining notes are on the crystal's structure and ground state.", "The gap in r²SCAN is typically 20 to 30% too narrow, by our tests."], "caution": "Some of these results are doubtful; see the notes after them.", "values": {"host_band_gap_eV": 1.87, "stable_charges": [2, 0], "further_charges_may_be_stable": true, "transition_levels": [{"charges": "+2/0", "above_valence_band_eV": 1.17, "below_conduction_band_eV": 0.7}], "formation_energy_with_fermi_level_at_valence_band_top_eV": {"+2": -0.36, "0": 1.98}, "formation_energy_with_fermi_level_in_mid_gap_eV": 1.51, "growth_for_these_energies": {"favours_the_defect": "most", "chemical_potentials_from_elements_at_0_K_eV": {"Zn": -0.07}, "in_equilibrium_with": ["the phases into which the crystal would decompose, in its place", "elemental W", "solid ZnO from the Materials Project", "solid Zn₂W₃O₈ from our own calculations"]}, "opposite_growth": {"chemical_potentials_from_elements_at_0_K_eV": {"Zn": -0.12}, "in_equilibrium_with": ["the phases into which the crystal would decompose, in its place", "solid ZnO from the Materials Project", "solid Zn₂W₃O₈ from our own calculations", "solid ZnWO₄ from the Materials Project"], "adds_to_formation_energy_eV": 0.05}}, "structure": {"cell": {"a": 7.924, "b": 10.906, "c": 4.787, "beta": 115.23}, "sites": [["Zn", "8f", 0.1433, 0.1192, 0.4662], ["W", "4e", 0, 0.6029, 0.25], ["O", "8f", 0.1522, 0.4502, 0.1577], ["O", "8f", 0.1512, 0.2948, 0.676]], "relaxed_in": "r²SCAN", "starting_structure": "a calculated one from the Open Quantum Materials Database"}, "ground_state": {"method": "r²SCAN", "program": "our DFT code", "energy_above_hull_meV_per_atom": 92, "magnetic_order": "none"}, "notes_on_the_results": {"notes": ["Aligned by the mean electrostatic potential, HSE06's valence-band top lies 0.14 eV below r²SCAN's, and its conduction-band bottom 0.36 eV above r²SCAN's, whose gap is 1.37 eV with the supercell's settings. These values leave out spin–orbit coupling, which narrows the ground state's gap by 0.05 eV. Unless it is said below, a deep level stays put while those edges move, so its depth changes by that edge's shift.", "The formation energies and levels are from single points in our DFT code with r²SCAN, at the same k-point, on the structures that VASP relaxed: the perfect cell's and the defect's at charges of +2, +1 and 0, and also as the trapped electron distorts it. The elements' energies are our DFT code's too, as the chemical potentials are. The structures, the spins, the orbitals that decide which states count and the relaxation that follows a capture are VASP's. So are r²SCAN's own gap and band edges above.", "The level (+2/0) takes more than one electron at once (negative U), and there the charge +1 lies 0.10 eV higher with its electron self-trapped (and its self-interaction taken out).", "At a charge of +2, it has 1 O at 2.23 Å and 4 Zn at 2.39 to 2.52 Å. At a charge of 0, it has 3 O at 1.95 to 2.00 Å, and 2 Zn atoms have moved 1.1 to 1.2 Å off their sites.", "These energies put the crystal 92 meV per atom above its competing phases of other formulas, so it is taken as level with them, which narrows the chemical potentials' range or fixes them. From its element at 0 K, whatever else that would form, it costs 0.06 eV less.", "The following capture's numbers are only for information, and aren't settled, since one of its two states is never stable. At a charge of +1 the defect can capture a hole from the valence-band top, which frees 1.27 eV. The atoms then move, by 2.1 amu^½ Å in mass-weighted distance, and give 0.43 eV to phonons, so the emission peaks at 0.84 eV. Of that relaxation, 0.19 eV is the correction for the cell's size, mostly for the ions' polarisation beyond it. The motion and its forces are only those within the cell. By the forces that set off that motion, the phonons' mean energy is 66 meV, and so the Huang–Rhys factor is 6.4. That makes the band 0.40 eV wide at half its height in the cold, and 0.43 eV at 300 K. The two states' parabolas cross 0.42 eV up, which is the classical barrier to capture without light. Any error in HSE06's gap passes into these energies. This capture is at the level (+2/+1), 1.27 eV above the valence-band top and 0.60 eV below the conduction-band bottom. That isn't among the levels above, since the state at a charge of +1 misses being stable by 0.10 eV where it comes nearest. In that state the electron traps itself. 39% of its orbital is on one W, with 8% on another W, 4.7 Å away. The first W's 6 bonds to O, of 1.77 to 2.26 Å, change by between −0.05 and +0.06 Å. Farther out, one Zn at 3.74 Å moves most, by 0.15 Å.", "No run was made at a negative charge, since the search stops where PBEsol shows no level of the defect's own for more electrons, so such a state isn't ruled out.", "With the Fermi level at the valence-band top, the formation energy is 0.92 eV at a charge of +1. By these runs that charge is never stable.", "O₂ is taken as no richer than at 1000 K and 1 bar, and all else is at 0 K. With the Fermi level less than 0.18 eV above the valence-band top its energy is below zero, so it would form until it had pushed the Fermi level back. No growth is in equilibrium with so unstable a crystal. Its own atoms' chemical potentials are on average 0.09 eV higher than those that are used, and one element's may be many times that, which would shift the formation energies, but not the levels."]}, "run_times": {"this_property": ["Our DFT code, r²SCAN single point (14 atoms, 60 k-points): 7 s on 4 vCPUs (AMD EPYC).", "Our DFT code, HSE06 single point with band energies (14 atoms, 90 k-points, bands at 4 k-points): 2.4 min on 16 vCPUs (AMD EPYC).", "Our DFT code, r²SCAN single point with band energies (14 atoms, 96 k-points, bands at 4 k-points): 11 s on 4 vCPUs (AMD EPYC).", "Our DFT code, r²SCAN DFPT Γ-point phonons, permittivity and Born charges with their ground state (14 atoms, 144 k-points, further k-points of its own for the field's response): 2.7 min on 16 vCPUs (AMD EPYC).", "pydefect, finite-size charge corrections, 16 runs: 2 to 4 s each on 4 vCPUs (AMD EPYC), summing to 39 s.", "Our DFT code, r²SCAN single point, 5 runs (1 k-point): from 20 s (70 atoms) to 80 s (71 atoms, charged cell) on 4 vCPUs (Intel Xeon), summing to 4.7 min.", "Our DFT code, r²SCAN single point with band energies (14 atoms, 96 k-points, bands at 15 k-points): 23 s on 4 vCPUs (Intel Xeon).", "Its runs, timed or not, include those on the perfect crystal, and any on an element, but not those behind its hull of competing phases."]}}